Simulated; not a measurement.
{"formula": "Cs2NaGa3F12", "space_group": "R-3m", "property": "band gap", "method": {"name": "HSE06, without phonons or spin–orbit coupling, but for the values that name the coupling", "program": "dft"}, "notes": ["Coordinates of k are in the reciprocal axes of the conventional cell."], "structure": {"cell": {"a": 7.329, "c": 18.196}, "sites": [["Cs", "6c", 0, 0, 0.3777], ["Na", "3a", 0, 0, 0], ["Ga", "9d", 0.5, 0, 0.5], ["F", "18h", 0.1278, 0.8722, 0.1758], ["F", "18h", 0.1514, 0.8486, 0.9333]], "relaxed_in": "r²SCAN", "starting_structure": "a calculated one from the Alexandria database"}, "values": {"band_gap_eV": 8.03, "gap_type": "indirect", "valence_top_at": "zone-boundary point k = (0, 0, 1.5)", "conduction_bottom_at": "Γ", "least_direct_gap_eV": 8.1, "least_direct_gap_at": "Γ", "band_gap_with_spin_orbit_eV": 8.02}, "ground_state": {"method": "r²SCAN", "program": "dft", "energy_above_hull_meV_per_atom": 0, "band_gap_eV": 6.6, "magnetic_order": "none"}, "notes_on_the_results": {"notes": ["The gap with spin–orbit coupling is HSE06's, less the 0.01 eV that the coupling takes from the gap in r²SCAN on this structure."], "on_the_method": {"known_error": "In our tests on 19 halides to which it gave over 6 eV, HSE06 was 2 eV narrower than the measured gap on average."}}, "run_times": {"this_property": ["HSE06 single point with band energies (18 atoms, 25 k-points, bands at 3 k-points): 26 s on 16 vCPUs (Intel Xeon).", "r²SCAN+SOC single point with band energies (18 atoms, 50 k-points, with a search for the band edges over many further k-points): 26 s on 16 vCPUs (Intel Xeon).", "Together these used 14 vCPU-minutes.", "Of these, the runs added for a study of the band edges with spin–orbit coupling (methods run: r²SCAN+SOC) used 6.9 vCPU-minutes.", "A calculation may also rest on runs that weren't added for it."]}}